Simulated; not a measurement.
{"formula": "BaLa2(TeO6)(O2)", "space_group": "P-1", "property": "spin–orbit splittings at the band edges", "method": {"name": "r²SCAN with spin–orbit coupling", "program": "dft", "known_error": "In our tests on 11 semiconductors with no atom heavier than tellurium, r²SCAN's split-off energies were typically 5% under the measured ones (in Carrier and Wei, arXiv:cond-mat/0403409), while its gaps are usually too narrow, and its spin splittings have had only one test against measurement (Sakano et al., arXiv:1205.3005)."}, "notes": ["The bands, and so the gap, were made self-consistent with spin–orbit coupling, with no atom moved.", "The crystal has an inversion, which with time reversal keeps every level twofold, so no band's spins are split.", "Coordinates of k are in the reciprocal axes of the conventional cell.", "The remaining notes are on the crystal's structure and ground state.", "The gap in r²SCAN is typically 20 to 30% too narrow, by our tests."], "structure": {"cell": {"a": 5.724, "b": 5.876, "c": 7.22, "alpha": 74.22, "beta": 79.75, "gamma": 70.42}, "sites": [["Ba", "1a", 0, 0, 0], ["La", "2i", 0.4156, 0.3387, 0.3326], ["Te", "1b", 0, 0, 0.5], ["O", "2i", 0.1122, 0.1874, 0.2605], ["O", "2i", 0.2365, 0.0642, 0.6272], ["O", "2i", 0.2605, 0.7016, 0.4555], ["O", "2i", 0.4066, 0.6195, 0.008]], "relaxed_in": "r²SCAN", "starting_structure": "a calculated one from the Alexandria database"}, "values": {"r²SCAN_gap_without_the_coupling_eV": 3.1, "r²SCAN_gap_with_the_coupling_eV": 3.11, "valence_top_at": "zone-boundary point k = (0, 0.5, 0.5)", "conduction_bottom_at": "Γ", "valence_spin_splitting_meV": 0, "valence_spin_splitting_coefficient_α_eV_Å": 0, "conduction_spin_splitting_meV": 0, "conduction_spin_splitting_coefficient_α_eV_Å": 0}, "ground_state": {"method": "r²SCAN", "program": "dft", "energy_above_hull_meV_per_atom": 118, "magnetic_order": "none"}, "notes_on_the_results": {"notes": ["Without the coupling, neither edge is a threefold level that lies clear of the other bands, so no split-off energy is given."]}, "run_times": {"this_property": ["r²SCAN+SOC single point with band energies (12 atoms, 48 k-points, with a search for the band edges over many further k-points): 15 s on 16 vCPUs (AMD EPYC)."]}}